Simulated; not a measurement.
{"formula": "SrCaCuAu", "space_group": "Amm2", "property": "optical response and colour of a metal", "method": {"name": "r²SCAN", "program": "dft", "known_error": "In our tests on 21 metals, its reflectance near 633 nm missed the measured one by 4 percentage points in the median, but by 19 to 28 in copper, TiN and AuAl₂, and in an earlier test by 38 in VN."}, "notes": ["The spectrum is that of independent particles, without local fields or spin–orbit coupling. The free electrons' damping isn't calculated, but taken as 0.1 eV. The transitions between bands are smeared by 0.1 eV, and their lifetimes, which would smooth peaks and dips, are left out.", "A reflectance is a flat surface's at normal incidence, and the colour is that of its mirror reflection in daylight. They and ε are means over polarisations. The film is free-standing and has that mean ε, and the sunlight is AM1.5G. The sphere is far smaller than the wavelength, and a value for a range is a mean over photon energy. The dip is the lowest clear local minimum from 390 to 750 nm, and its place is only rough.", "r²SCAN puts the filled d bands of Cu and Au too high, so any transitions from them begin too low, in a true metal by some tenths of an eV.", "The lowest plasmon is taken as the first energy at which ε₁ rises through zero with an ε₂ under 2, or under 5 if that zero is sharp. The strongest peak of energy loss can lie far higher. Over 8 eV ε₁ often grazes zero, so the plasmon can be many eV wide, and another zero could have counted. Its energy hasn't been tested against measurement."], "values": {"unscreened_plasma_energy_of_free_electrons_eV": 4.24, "least_unscreened_plasma_energy_over_polarisations_eV": 3.5, "polarisation_of_plasmon_and_onset": "along a", "lowest_plasmon_eV": 8.59, "interband_onset_eV": null, "reflectance_percent": {"450 nm": 49, "550 nm": 57, "633 nm": 50, "650 nm": 51}, "permittivity_at_633_nm": {"ε1": -3.0, "ε2": 11}, "dip_in_reflectance": {"wavelength_nm": 630, "reflectance_percent": 50}, "interband_ε2": {"0.5 eV": 45, "0.75 eV": 39, "1 eV": 27, "1.25 eV": 16, "1.5 eV": 12, "2 eV": 11, "3 eV": 5.4, "5 eV": 3.3}, "plasmonic_quality_−ε1/ε2_at_633_nm": 0.28, "colour_CIELAB": {"L*": 80, "a*": -8, "b*": 5, "C*": 9}, "sunlight_absorbed_by_an_opaque_piece_percent": 38, "daylight_through_a_10_nm_film_percent": 37, "width_of_hyperbolic_range_eV": 0.0, "absorption_of_a_small_sphere_in_water_um2_per_um3": {"400 to 700 nm": 35, "700 to 1350 nm": 8.1}, "mean_interband_ε2_from_800_to_2500_nm": 27}, "structure": {"cell": {"a": 4.474, "b": 4.292, "c": 11.114}, "sites": [["Sr", "2a", 0, 0, 0], ["Ca", "2b", 0.5, 0, 0.2832], ["Cu", "2a", 0, 0, 0.7103], ["Au", "2b", 0.5, 0, 0.5835]], "relaxed_in": "r²SCAN", "starting_structure": "a calculated one from the Alexandria database"}, "ground_state": {"method": "r²SCAN", "program": "dft", "energy_above_hull_meV_per_atom": 40, "magnetic_order": "none"}, "notes_on_the_results": {"notes": ["The free electrons' plasma energy is 4.24 eV (5.0 along a, 4.0 along b and 3.5 along c). The plasmon is given for light polarised along a, where the crystal conducts best. That polarisation's ε₁ first rises through zero at 5.69 eV, but with an ε₂ of 2.1 that is too damped to count as a plasmon. With such a loss a zero counts only if its width is under a fifth of its energy, and this one's width is 2.34 eV. The lowest zero that is sharp, or has little loss, is the plasmon at 8.59 eV.", "Up to 8 eV, the mean ε₂ of the transitions between bands has a local peak of 46 at 0.5 eV. For light polarised along a, the ε₂ of the transitions between bands is already over 1 at 0.3 eV, the lowest energy that is looked at, so no onset is given. A clear window, in which it stays under 1 just above the plasmon, is looked for only where the plasmon lies under 5 eV.", "At 633 nm, depending on the polarisation, it reflects 55% along a, 46% along b and 50% along c, a contrast of 9 points.", "Between 0.5 and 5 eV, a small sphere of it in water absorbs with its most prominent peak at 3.73 eV, where its cross-section for each volume is 80 μm² per μm³ and ε is −2.4 + 3.1i for the polarisation that absorbs most. The sphere's plasmon needs ε₁ near −3.5 and a small ε₂.", "From 3.77 eV to 6.55 eV, ε₁ is negative for one polarisation and positive for another, and that is the widest of several such stretches. But to count as hyperbolic it has to be larger in size than ε₂ in both, and no such range is 0.05 eV wide. Within that stretch it comes nearest at 4.40 eV, where ε is −2.0 + 3.3i along a, 2.1 + 3.6i along b and −1.3 + 3.4i along c."]}, "run_times": {"this_property": ["r²SCAN single point with independent-particle optics (4 atoms, 560 k-points, 140-point k-mesh for the optics, 70 bands, k·p interpolation between the k-points): 41 s on 4 vCPUs (AMD EPYC)."]}}